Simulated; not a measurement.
{"series": "AlH(CH3)2Cl* + Cu* → Al(CH3)2Cl* + CuH*, on the clean faces of conductors", "what_changes": "the face", "about": "These values are gathered from the members' own records, and the series may have further members that aren't given here. A pair of members is compared in the methods that have both. The methods disagree on it if two put it in opposite orders, each by more than any stated margin, and it's otherwise too close to tell if one is within that margin. Signs are counted likewise. A percentage is null where the mean size is within the margin. Agreement between methods doesn't show that they're right.", "quantities": [{"quantity": "the reaction's energy, in eV", "methods_and_checks": ["Plane-wave PAW DFT. rev-vdW-DF2 made the structures and vibrations, from starts that learned potentials proposed, and r²SCAN+rVV10, optB88-vdW and RPBE are single points on those structures. optB88-vdW is close kin to rev-vdW-DF2, so their agreement shows little, and RPBE has no dispersion, so it binds large fragments too weakly. A star marks what is adsorbed. Each fragment is alone in its cell on a clean face, where a film that grows is crowded and rough. Energies are electronic, with no zero-point energy unless they say so. Against 9 binding energies of H, O and small molecules on Ru, Rh and Ir, derived from measurements, the mean absolute error was 0.33 eV (29% of the mean size) in rev-vdW-DF2, 0.49 (43%) in r²SCAN+rVV10, 0.33 (29%) in optB88-vdW and 0.29 (25%) in RPBE. In rev-vdW-DF2, all of them were too strong. RPBE's error is mostly that of NH₃ and two alkanes, which it binds too weakly or not at all. In rev-vdW-DF2, 7 differences between them of over 0.2 eV (0.61 on average) were 25% off, and 100% had the right sign. So rev-vdW-DF2 missed our pass mark (0.2 eV and 25%, with differences under 50% off and 85% right in sign). Trends between faces are barely tested. No measured case had a halogen, a precursor or a large ligand, or was on Mo or a compound. In all 26 whole reactions that were checked against tabulated enthalpies (of metal halides, carbonyls and RuO₄), all four methods put the way from the gaseous precursor to the film too far uphill, by a mean 1.6 to 1.9 eV a molecule (47% to 57% of the mean size). Their spread doesn't show this error, and how it's shared among the steps is unknown."], "members": [{"member": "η₂-CuAl(001)", "rev-vdW-DF2": -0.5, "r²SCAN+rVV10": -0.78, "optB88-vdW": -0.36, "RPBE": -0.37}, {"member": "θ-CuAl₂(001)", "note": "Cu* moves distant atoms of the slab by up to 0.63 Å, so its energy may include a change of the face itself.", "rev-vdW-DF2": -0.05, "r²SCAN+rVV10": 0.06, "optB88-vdW": 0.02, "RPBE": -0.18}, {"member": "θ-CuAl₂(101)", "note": "AlH(CH3)2Cl* is 0.10 eV higher in rev-vdW-DF2 in the lowest pose found with no bond past the usual limit.", "rev-vdW-DF2": -0.05, "r²SCAN+rVV10": 0.02, "optB88-vdW": -0.05, "RPBE": -0.01}], "agreement": {"margin": 0.05, "all methods but RPBE": {"on_each_member's_sign": {"agree": 1, "disagree": 0, "too_close_to_tell": 2}, "on_each_pair's_order": {"agree": 2, "disagree": 0, "too_close_to_tell": 1}}, "all methods": {"on_each_member's_sign": {"agree": 1, "disagree": 1, "too_close_to_tell": 1}, "on_each_pair's_order": {"agree": 2, "disagree": 1}}, "r²SCAN+rVV10 against rev-vdW-DF2": {"on_each_member's_sign": {"agree": 1, "disagree": 0, "too_close_to_tell": 2}, "on_each_pair's_order": {"agree": 2, "disagree": 0, "too_close_to_tell": 1}, "mean_difference": -0.0333, "mean_absolute_difference_as_percent_of_the_mean_size": 76.7, "mean_absolute_difference_in_changes_between_members_as_percent_of_their_mean_size": 86.7}, "optB88-vdW against rev-vdW-DF2": {"on_each_member's_sign": {"agree": 1, "disagree": 0, "too_close_to_tell": 2}, "on_each_pair's_order": {"agree": 2, "disagree": 0, "too_close_to_tell": 1}, "mean_difference": 0.07, "mean_absolute_difference_as_percent_of_the_mean_size": 35.0, "mean_absolute_difference_in_changes_between_members_as_percent_of_their_mean_size": 31.1}, "RPBE against rev-vdW-DF2": {"on_each_member's_sign": {"agree": 1, "disagree": 0, "too_close_to_tell": 2}, "on_each_pair's_order": {"agree": 2, "disagree": 0, "too_close_to_tell": 1}, "mean_difference": 0.0133, "mean_absolute_difference_as_percent_of_the_mean_size": 50.0, "mean_absolute_difference_in_changes_between_members_as_percent_of_their_mean_size": 57.8}}}, {"quantity": "the barrier, as the rise from the reactants to the highest of them, the top and the products, in eV", "methods_and_checks": ["Plane-wave PAW DFT. rev-vdW-DF2 made the structures and vibrations, from starts that learned potentials proposed, and r²SCAN+rVV10, optB88-vdW and RPBE are single points on those structures. optB88-vdW is close kin to rev-vdW-DF2, so their agreement shows little, and RPBE has no dispersion, so it binds large fragments too weakly. A star marks what is adsorbed. Each fragment is alone in its cell on a clean face, where a film that grows is crowded and rough. Energies are electronic, with no zero-point energy unless they say so. Against 15 barriers of small molecules on Ru, Rh, Ir and NiAl, derived from measurements (three are those of functionals that match molecular beams, one of them RPBE), the mean absolute error was 0.41 eV (46% of the mean size) in rev-vdW-DF2, 0.50 (55%) in r²SCAN+rVV10, 0.35 (39%) in optB88-vdW and 0.16 (18%) in RPBE. On average rev-vdW-DF2 put the 7 from the gas 0.56 eV (77%) too low, the 5 splittings on the surface 0.29 eV (31%) too low and the 3 recombinations 0.28 eV (22%) too high. In rev-vdW-DF2, 29 differences between them of over 0.2 eV (0.87 on average) were 58% off, and 86% had the right sign. So rev-vdW-DF2 missed our pass mark (0.2 eV and 25%, with differences under 50% off and 85% right in sign). RPBE met it. Trends between faces are barely tested. No measured case had a halogen, a precursor or a large ligand, or was on Mo or a silicide. In all 26 whole reactions that were checked against tabulated enthalpies (of metal halides, carbonyls and RuO₄), all four methods put the way from the gaseous precursor to the film too far uphill, by a mean 1.6 to 1.9 eV a molecule (47% to 57% of the mean size). Their spread doesn't show this error, and how it's shared among the steps is unknown."], "members": [{"member": "η₂-CuAl(001)", "r²SCAN+rVV10": 0.23, "optB88-vdW": 0.7, "RPBE": 0.66}, {"member": "θ-CuAl₂(001)", "note": "Cu* moves distant atoms of the slab by up to 0.63 Å, so its energy may include a change of the face itself.", "r²SCAN+rVV10": 0.44}, {"member": "θ-CuAl₂(101)", "note": "AlH(CH3)2Cl* is 0.10 eV higher in rev-vdW-DF2 in the lowest pose found with no bond past the usual limit. On a rigid slab the saddle has no imaginary mode, so its lowest one is left out of the rates.", "rev-vdW-DF2": 0.33, "r²SCAN+rVV10": 0.53, "optB88-vdW": 0.32, "RPBE": 0.38}]}]}